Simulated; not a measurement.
{"formula": "Ni3In", "space_group": "Pmmn", "property": "orbital make-up of the electronic states", "method": {"name": "r²SCAN, with Löwdin's projections of the states", "program": "our DFT code", "known_error": "In our tests on 61 crystals, our DFT code and VASP agreed within 0.05 eV on a centre and 1 point on a share nine times in ten, but another choice of orbitals often changes a share by 10 to 60% of itself, and typically moves a centre by 0.1 eV, or by 0.3 for an early metal's d and 0.7 for a metal's p."}, "notes": ["Our DFT code projects the states on free atoms' orbitals, made orthogonal by Löwdin's method, and our own script averages over energy, so counts and shares are approximate.", "A shell's centre is the mean energy of the middle 80% of its filled states, over all its element's atoms, and its marks are the means around their 10% and 90% points. Its count includes its share of the bonds, so a formally empty shell has one too.", "Energies are from the Fermi level, and states are counted down to −12 eV, or −17 for In 5s and In 5p. A shell may have gaps between its marks, so its centre is a mean and needn't be a level. Weight in a distant band can pull a mark far out, and the centre too.", "Densities of states are of both spins, and are converged to about 5%, except beside narrow peaks and in dips. Those at the Fermi level are averaged over about 0.1 eV, so beside a steep edge they take in its tail.", "The rest of the states lies in shells that aren't named, such as most elements' outer s, or in no orbital, as between the atoms. Most metals' empty p shells aren't projected on, so their neighbours' counts and shares take in part of that weight.", "These states are calculated without spin–orbit coupling, which would split In 5p."], "caution": "The crystal's structure or ground state is in some doubt; see the notes after the results.", "structure": {"origin_choice": 2, "cell": {"a": 4.202, "b": 5.271, "c": 4.573}, "sites": [["Ni", "2a", 0.25, 0.25, 0.2055], ["Ni", "4e", 0.25, 0.5068, 0.6566], ["In", "2b", 0.25, 0.75, 0.156]], "relaxed_in": "r²SCAN", "starting_structure": "a calculated one from the Alexandria database"}, "values": {"filled_shells": {"Ni 3d": {"electrons_per_atom": 8.9, "centre_eV": -1.71, "lower_mark_eV": -3.3, "upper_mark_eV": -0.5}, "In 5s": {"electrons_per_atom": 1.3, "centre_eV": -6.69, "lower_mark_eV": -9.0, "upper_mark_eV": -3.0}, "In 5p": {"electrons_per_atom": 2.6, "centre_eV": -3.78, "lower_mark_eV": -7.0, "upper_mark_eV": -1.2}}, "states_at_the_fermi_level_per_eV_per_atom": 0.87, "mean_states_per_eV_per_atom_in_ranges_from_the_fermi_level": {"−1.5 to 0 eV": 2.16, "−0.3 to 0 eV": 1.14, "0 to 0.3 eV": 0.64, "0 to 1.5 eV": 0.45}, "shares_at_the_fermi_level_percent": {"Ni 3d": 85, "In 5p": 7, "In 5s": 2, "the rest": 6}, "states_at_the_fermi_level_per_eV_per_atom_of_its_element": {"Ni 3d": 0.99, "In 5s": 0.058, "In 5p": 0.24}}, "ground_state": {"method": "r²SCAN", "program": "our DFT code", "energy_above_hull_meV_per_atom": 70, "magnetic_order": "antiferromagnetic"}, "notes_on_the_results": {"notes": ["Within 1.5 eV of the Fermi level the density of states, per eV and atom and averaged over about 0.1 eV, is highest (3.38) at −0.90 eV. It stays above half of that from −2.18 to −0.38 eV, which reaches beyond those 1.5 eV. Within 1.5 eV of the Fermi level it is lowest (0.33) at the upper end of that range.", "The remaining notes are on the crystal's structure and ground state.", "Another structure of this formula, one from the Materials Project in space group P6_3/mmc, lies 19 meV per atom below the crystal.", "DFT often gives a metal weak moments that the real one lacks, so this one's may not be real."]}, "run_times": {"this_property": ["Our DFT code, r²SCAN single point with density of states (16 atoms, 252 k-points, 1,456-point k-mesh for the density of states, spin-polarised): 1.9 min on 16 vCPUs (Intel Xeon)."]}}